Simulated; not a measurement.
{"formula": "Ti4CuZn5", "space_group": "P4/mmm", "property": "orbital make-up of the electronic states", "method": {"name": "r²SCAN, with Löwdin's projections of the states", "program": "our DFT code", "known_error": "In our tests on 61 crystals, our DFT code and VASP agreed within 0.05 eV on a centre and 1 point on a share nine times in ten, but another choice of orbitals often changes a share by 10 to 60% of itself, and typically moves a centre by 0.1 eV, or by 0.3 for an early metal's d and 0.7 for a metal's p."}, "notes": ["Our DFT code projects the states on free atoms' orbitals, made orthogonal by Löwdin's method, and our own script averages over energy, so counts and shares are approximate.", "A shell's centre is the mean energy of the middle 80% of its filled states, over all its element's atoms, and its marks are the means around their 10% and 90% points. Its count includes its share of the bonds, so a formally empty shell has one too.", "In our tests against measurement (in arXiv:1505.05245 and arXiv:2007.11150), r²SCAN put the d states of Zn and Cd 1.6 to 3.2 eV too high.", "Energies are from the Fermi level, and states are counted down to −12 eV, or −17 for Ti 3d and Zn 3d. A shell may have gaps between its marks, so its centre is a mean and needn't be a level. Weight in a distant band can pull a mark far out, and the centre too.", "Densities of states are of both spins, and are converged to about 5%, except beside narrow peaks and in dips. Those at the Fermi level are averaged over about 0.1 eV, so beside a steep edge they take in its tail.", "The rest of the states lies in shells that aren't named, such as most elements' outer s, or in no orbital, as between the atoms. Most metals' empty p shells aren't projected on, so their neighbours' counts and shares take in part of that weight.", "The remaining notes are on the crystal's structure and ground state.", "r²SCAN can give a metal moments that are too large, or that the real one lacks, and can choose the wrong order."], "caution": "The crystal's structure or ground state is in some doubt; see the notes after the results.", "values": {"filled_shells": {"Ti 3d": {"electrons_per_atom": 3.2, "centre_eV": -1.46, "lower_mark_eV": -4.2, "upper_mark_eV": -0.3}, "Cu 3d": {"electrons_per_atom": 9.8, "centre_eV": -3.16, "lower_mark_eV": -4.4, "upper_mark_eV": -2.4}, "Zn 3d": {"electrons_per_atom": 9.9, "centre_eV": -7.28, "lower_mark_eV": -7.7, "upper_mark_eV": -6.9}}, "states_at_the_fermi_level_per_eV_per_atom": 0.43, "mean_states_per_eV_per_atom_in_ranges_from_the_fermi_level": {"−1.5 to 0 eV": 0.73, "−0.3 to 0 eV": 0.52, "0 to 0.3 eV": 0.42, "0 to 1.5 eV": 0.59}, "shares_at_the_fermi_level_percent": {"Ti 3d": 72, "Cu 3d": 2, "Zn 3d": 2, "the rest": 24}, "states_at_the_fermi_level_per_eV_per_atom_of_its_element": {"Ti 3d": 0.79, "Cu 3d": 0.085, "Zn 3d": 0.014}}, "structure": {"cell": {"a": 2.802, "c": 18.819}, "sites": [["Ti", "2g", 0, 0, 0.1893], ["Ti", "2g", 0, 0, 0.3967], ["Cu", "1a", 0, 0, 0], ["Zn", "1d", 0.5, 0.5, 0.5], ["Zn", "2h", 0.5, 0.5, 0.0844], ["Zn", "2h", 0.5, 0.5, 0.2926]], "relaxed_in": "r²SCAN", "starting_structure": "a calculated one from the Alexandria database"}, "ground_state": {"method": "r²SCAN", "program": "our DFT code", "energy_above_hull_meV_per_atom": 22, "magnetic_order": "ferrimagnetic", "kind_of_order_is_decided_in_this_method": false}, "notes_on_the_results": {"notes": ["Within 1.5 eV of the Fermi level the density of states, per eV and atom and averaged over about 0.1 eV, is highest (0.92) at −1.05 eV. It stays above half of that from −2.03 to −0.08 eV, which reaches beyond those 1.5 eV. Within 1.5 eV of the Fermi level it is lowest (0.42) at +0.15 eV.", "The remaining notes are on the crystal's structure and ground state.", "The magnetic order is undecided, since the lowest states are too close to rank with confidence."]}, "run_times": {"this_property": ["Our DFT code, r²SCAN single point with density of states (10 atoms, 507 k-points, 2,116-point k-mesh for the density of states, spin-polarised): 41 s on 16 vCPUs (AMD EPYC)."]}}